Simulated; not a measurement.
{"formula": "LiInSe2", "space_group": "Pna2_1", "property": "self-trapping of a carrier as a small polaron", "of": {"carrier": "hole"}, "method": {"name": "r²SCAN+rVV10 supercell at one k-point, searched from several distortions in PBEsol, with the carrier's self-interaction avoided by taking its energy from an orbital of the distorted, neutral cell and its forces from a run with a twentieth of it, and corrected for the cell's size", "program": "VASP 6.6.1, with our DFT code for the permittivities, and pydefect 0.10.1 for the correction", "known_error": "In 34 cases in oxides and halides, of which only three were free holes, it agreed with measurement on whether a carrier traps itself."}, "notes": ["A starting distortion around a single atom was calculated for Se, and for no other element.", "The remaining notes are on the crystal's structure and ground state.", "The gap in r²SCAN+rVV10 is typically 20 to 30% too narrow, by our tests."], "caution": "Some of these results are doubtful; see the notes after them.", "structure": {"cell": {"a": 7.22, "b": 8.419, "c": 6.824}, "sites": [["Li", "4a", 0.0872, 0.1233, 0], ["In", "4a", 0.0802, 0.6257, 0.0019], ["Se", "4a", 0.0811, 0.6307, 0.3823], ["Se", "4a", 0.0824, 0.121, 0.3722]], "relaxed_in": "r²SCAN+rVV10", "starting_structure": "a calculated one from the Materials Project"}, "values": {"trapping_energy_eV": 0.0}, "ground_state": {"method": "r²SCAN+rVV10", "program": "our DFT code", "energy_above_hull_meV_per_atom": 0, "magnetic_order": "none"}, "notes_on_the_results": {"notes": ["The supercell has 48 atoms, and its images lie 9.9 Å apart. In that cell, at one mean-value k-point, away from Γ, VASP relaxed four starting distortions with PBEsol, and then with r²SCAN+rVV10 the two lowest that stayed localised. In r²SCAN+rVV10, at that k-point, the undistorted cell's highest filled orbital is 90% on Se and 8% on In, counting only what lies within spheres about the atoms.", "No self-trapped hole was found. Held on a single Se (one with 2 In and 2 Li neighbours), it costs 0.07 eV more than a free hole at the valence-band top, and is on the verge of spreading out. So the trapping energy is given as 0, though that cost is within this method's error. A large polaron, wider than the cell, isn't ruled out.", "Another form of this crystal is 1 meV per atom lower, so this one may be unstable to a distortion that this supercell can't hold."]}, "run_times": {"this_property": ["Our DFT code, r²SCAN single point, 2 runs (16 atoms): 13 s (24 k-points) and 29 s (96 k-points) on 4 vCPUs (Intel Xeon 6975P-C).", "Our DFT code, r²SCAN single point with band energies, 2 runs (16 atoms, 24 k-points): 15 s (bands at 4 k-points) and 52 s (bands at 54 k-points) on 4 vCPUs (Intel Xeon 6975P-C).", "Our DFT code, r²SCAN DFPT Γ-point phonons, permittivity and Born charges with their ground state (16 atoms, 36 k-points, further k-points of its own for the field's response): 73 s on 16 vCPUs (AMD EPYC).", "pydefect, finite-size charge corrections, 6 runs: 2 to 4 s each on 4 vCPUs (Intel Xeon), summing to 18 s."]}}